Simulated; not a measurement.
{"formula": "Ag6Mo10O33", "space_group": "P-1", "property": "the electronic and static permittivities, Born charges and optical vibrations at Γ", "method": {"name": "the dielectric response, starting from the crystal as relaxed in r²SCANh", "program": "our DFT code", "run_in": "r²SCANh", "as_run": ["Our DFT code calculated the response to a field and the vibrations at Γ by perturbation theory in r²SCANh, for the relaxed crystal. The force constants come from a coarser k-mesh than usual, and are corrected by the change that r²SCAN shows between the two."], "by_quantity": ["birefringence: r²SCANh, of the electrons alone, at long wavelengths; in size", "refractive index: r²SCANh, of the electrons alone, at long wavelengths"], "in_general": "Perturbation theory gives the electronic permittivity and, except in most magnets, the Born charges. Where it can't take the ground state's functional, another stands in. Harmonic vibrations give the ions' part. Against measurements, r²SCAN's electronic permittivity was typically 5% off (HSE06's 2%), at worst 31% high or 66% low, and the top frequency 3%. Across 120 crystals, r²SCAN's static permittivity was typically 4% off below 20, and 21% above. Our DFT code gives the electrons' response and force constants. A repeat uses VASP. Our own scripts take slopes where runs give only forces or Berry phases, impose symmetry and sum rules, find the modes, and apply Gonze and Lee's formulas."}, "notes": ["Our DFT code calculated the response to a field and the vibrations at Γ by perturbation theory in r²SCANh, for the relaxed crystal. The force constants come from a coarser k-mesh than usual, and are corrected by the change that r²SCAN shows between the two."], "structure": {"cell": {"a": 7.511, "b": 8.204, "c": 11.275, "alpha": 83.41, "beta": 77.25, "gamma": 74.47}, "sites": [["Ag", "2i", 0.1619, 0.4778, 0.2084], ["Ag", "2i", 0.3472, 0.0119, 0.2482], ["Ag", "2i", 0.4886, 0.4499, 0.7615], ["Mo", "2i", 0.0686, 0.7658, 0.5083], ["Mo", "2i", 0.1495, 0.2025, 0.9701], ["Mo", "2i", 0.1816, 0.0001, 0.6838], ["Mo", "2i", 0.2917, 0.7972, 0.9834], ["Mo", "2i", 0.434, 0.2271, 0.4913], ["O", "1a", 0, 0, 0], ["O", "2i", 0.03, 0.0104, 0.3769], ["O", "2i", 0.0368, 0.6236, 0.6277], ["O", "2i", 0.0985, 0.1705, 0.7732], ["O", "2i", 0.1067, 0.6704, 0.0211], ["O", "2i", 0.1785, 0.2099, 0.1167], ["O", "2i", 0.1789, 0.6515, 0.3843], ["O", "2i", 0.1858, 0.1748, 0.5183], ["O", "2i", 0.2153, 0.8289, 0.7871], ["O", "2i", 0.2548, 0.3515, 0.8886], ["O", "2i", 0.2942, 0.8249, 0.531], ["O", "2i", 0.3284, 0.7991, 0.1289], ["O", "2i", 0.3478, 0.0058, 0.9204], ["O", "2i", 0.3905, 0.3805, 0.5897], ["O", "2i", 0.4037, 0.3293, 0.353], ["O", "2i", 0.4423, 0.0148, 0.6209], ["O", "2i", 0.4845, 0.6521, 0.9144]], "relaxed_in": "r²SCANh", "starting_structure": "a calculated one from the Materials Project"}, "values": {"electronic_permittivity": 4.52, "static_permittivity": 19.7, "refractive_index": 2.127, "birefringence": 0.151, "lowest_optical_vibration_at_Γ_in_cm⁻¹": 27, "highest_vibration_at_Γ_without_the_longitudinal_shift_in_cm⁻¹": 1007, "highest_vibration_at_Γ_with_the_longitudinal_shift_in_cm⁻¹": 1009}, "notes_on_the_results": {"notes": ["Electronic permittivity ε∞, with the ions held: principal values of 4.14, 4.65 and 4.78, with a mean of 4.52. Well below the gap and above the vibrations, the mean gives a refractive index of 2.127, and the birefringence is 0.151.", "Born charges in e, as means over directions, with their range over an element's sites: Ag +1.33 to +1.59, Mo +4.89 to +5.63, O −2.77 to −1.30.", "Static permittivity, with the ions free and the cell held: principal values of 11.1, 15.7 and 32.3, with a mean of 19.7. Of the 15.2 that the ions add to the mean, 2.48 comes from the vibration at 27 cm⁻¹ (kinetic energy 64% Ag, 18% Mo and 17% O), 2.20 from that at 35 cm⁻¹ (70% Ag, 18% Mo and 12% O) and 1.22 from that at 45 cm⁻¹ (37% Mo, 36% O and 27% Ag). The polar vibrations' mean frequency, weighted by what each adds and taken over inverse squares, is 48 cm⁻¹.", "Optical vibrations at Γ, without the longitudinal shift, run from 27 to 1007 cm⁻¹, and number 144. The lowest one's kinetic energy is 64% Ag, 18% Mo and 17% O, and the highest one's 89% O and 11% Mo. With the field that a long polar wave brings, the highest frequency in any direction is 1009 cm⁻¹, and that vibration's kinetic energy is 83% O and 17% Mo."]}, "run_times": {"this_calculation": ["Our DFT code, r²SCANh DFPT Γ-point phonons with their ground state (49 atoms, 8 k-points): 9.2 h on 32 vCPUs (Intel Xeon).", "Our DFT code, r²SCAN DFPT Γ-point phonons with their ground state, 2 runs (49 atoms): 1.9 min (8 k-points) and 5.9 min (32 k-points) on 16 vCPUs (AMD EPYC).", "Our DFT code, r²SCANh single point (49 atoms, 12 k-points): 53 s on 16 vCPUs (AMD EPYC).", "Our DFT code, r²SCANh DFPT permittivity and Born charges with their ground state (49 atoms, 12 k-points): 27 min on 32 vCPUs (Intel Xeon).", "Together these used 309 vCPU-hours."]}}